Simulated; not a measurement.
{"formula": "Ba2AuZn6Al", "space_group": "C2/m", "property": "relaxed structure and formation energy", "method": {"name": "r²SCAN", "program": "dft", "known_error": "On alloys and other crystals with few anions or none in our tests, it missed measured formation enthalpies by 0.05 eV per atom and volumes by 1.5% on average. Its competing phases and elements may have used any of our builds. Put on one zero, their energies agreed within 0.13 meV per atom in nine of ten, but about one magnetic run in fifty ended in another state."}, "notes": ["A learned potential took the relaxation's first steps, and DFT finished it. No distortion of lower symmetry was looked for, except any that an order of spins or orbitals brings, so the crystal may be unstable against one.", "The values with spin–orbit coupling rest on a further run, with no atom moved. All the others leave it out.", "The hull is built from a list of measured and predicted phases of these elements, in the same method. Most of those were relaxed by a learned potential and then loosely by DFT, which in a few left the potential's cell as it was.", "In our tests the cohesive energies of 22 transition metals missed by 0.4 eV per atom on average, and a compound carries its elements' errors in proportion.", "The states at the Fermi level are averaged over about 0.1 eV.", "A label such as Zn1 counts that element's sites, in the structure's order.", "The formation energy is relative to bcc Ba, fcc Au, hcp Zn and fcc Al.", "Our list of phases has no other structure of this formula, so none was compared."], "structure": {"cell": {"a": 12.345, "b": 6.152, "c": 7.725, "beta": 128.5}, "sites": [["Ba", "4i", 0.2361, 0, 0.6398], ["Au", "2a", 0, 0, 0], ["Zn", "4i", 0.249, 0, 0.1366], ["Zn", "8j", 0.0677, 0.271, 0.8341], ["Al", "2d", 0, 0.5, 0.5]], "relaxed_in": "r²SCAN", "before_relaxation": {"source": "a calculated one from the Alexandria database", "space_group": "C2/m", "cell": {"a": 12.566, "b": 6.155, "c": 7.938, "beta": 129.07}, "sites": [["Ba", "4i", 0.2387, 0, 0.6483], ["Au", "2a", 0, 0, 0], ["Zn", "4i", 0.2495, 0, 0.1372], ["Zn", "8j", 0.063, 0.2663, 0.824], ["Al", "2d", 0, 0.5, 0.5]]}}, "values": {"formation_energy_eV_per_atom": -0.281, "energy_above_hull_meV_per_atom": 103, "cohesive_energy_eV_per_atom": 2.27, "band_gap_eV": 0.0, "states_at_fermi_level_per_eV_per_atom": 0.41, "unenhanced_sommerfeld_coefficient_mJ_per_K2_per_mol_of_atoms": 0.97, "density_g_per_cm3": 6.44, "volume_Å3_per_atom": 22.96, "magnetic_order": "none", "formation_energy_with_spin_orbit_eV_per_atom": -0.288, "band_gap_with_spin_orbit_eV": 0.0, "states_at_fermi_level_with_spin_orbit_per_eV_per_atom": 0.42, "dimensions_of_bonding": 3, "is_polar": false, "nearest_neighbours_Å": {"Au–Zn": 2.54, "Zn–Zn": 2.55, "Zn–Al": 2.58, "Ba–Zn": 3.48}, "neighbours": {"Ba": "12 Zn at 3.48 to 3.99 Å, 1 Au at 3.87 Å, 2 Ba at 3.89 Å and 3 Al (2 at 3.90 and 1 at 4.02 Å)", "Au": "6 Zn (4 at 2.54 and 2 at 2.55 Å) and 2 Ba at 3.87 Å", "Zn1": "4 Zn (2 at 2.55 and 2 at 2.60 Å), 1 Au at 2.55 Å, 1 Al at 2.58 Å and 4 Ba (2 at 3.48, 1 at 3.74 and 1 at 3.99 Å) [2 more Zn at 3.74 Å]", "Zn2": "1 Au at 2.54 Å, 3 Zn (1 at 2.55, 1 at 2.60 and 1 at 2.82 Å), 1 Al at 2.58 Å and 4 Ba at 3.48 to 3.65 Å [2 more Zn at 3.33 to 3.54 Å]", "Al": "6 Zn at 2.58 Å and 6 Ba (4 at 3.90 and 2 at 4.02 Å) [icosahedron]"}, "lowest_mixture_of_other_formulas": [{"formula": "BaZn5", "space_group": "Cmcm", "share_of_atoms": 0.525, "formation_energy_eV_per_atom": -0.26, "structure_is_from": "the Materials Project"}, {"formula": "BaAuAl", "space_group": "P2_13", "share_of_atoms": 0.3, "formation_energy_eV_per_atom": -0.702, "structure_is_from": "OQMD"}, {"formula": "BaZn13", "space_group": "Fm-3c", "share_of_atoms": 0.175, "formation_energy_eV_per_atom": -0.216, "structure_is_from": "the Materials Project"}], "energy_above_that_mixture_meV_per_atom": 103}, "notes_on_the_results": {"notes": ["No lower state came from starting with parallel spins."]}, "run_times": {"relaxation_and_ground_state": ["The learned potential PET-MAD, first guess at the structure, which DFT may not use (10 atoms): 14 s on 4 vCPUs (AMD EPYC).", "r²SCAN single point, 2 runs (10 atoms): 8 s (144 k-points, light settings) and 27 s (45 k-points, spin-polarised) on 4 vCPUs.", "r²SCAN single point, 3 runs (10 atoms): from 7 s to 23 s (both of those: 144 k-points, spin-polarised, light settings) on 16 vCPUs (Intel Xeon), summing to 48 s.", "r²SCAN relaxation, 2 runs (10 atoms): 15 s (180 k-points, 6 steps) and 19 s (384 k-points, 4 steps) on 16 vCPUs (Intel Xeon).", "r²SCAN single point with band energies (10 atoms, 192 k-points, bands at 300 k-points): 19 s on 16 vCPUs (Intel Xeon).", "r²SCAN single point with density of states (10 atoms, 75 k-points, 600-point k-mesh for the density of states): 17 s on 16 vCPUs (Intel Xeon).", "r²SCAN+SOC single point with density of states (10 atoms, 75 k-points, 600-point k-mesh for the density of states): 45 s on 16 vCPUs (Intel Xeon).", "Together these used 47 vCPU-minutes."]}}